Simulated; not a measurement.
{"formula": "Ba2Mg4GaSi3", "space_group": "P-4m2", "property": "electric field gradients and quadrupole couplings", "method": {"name": "r²SCAN", "program": "dft", "known_error": "In our tests on 74 crystals, 83 quadrupole couplings of various elements lay typically 10% from the measured ones, and within 25% four times in five, though small ones can be far off."}, "notes": ["The gradients are for atoms at rest. Vzz is the tensor's principal value of largest size. A coupling is the size of eQVzz/h, for the isotope's tabulated quadrupole moment Q (Stone, IAEA, INDC(NDS)-0833, 2021). A site's number counts its element's sites in the structure's order."], "caution": "Some of these results are doubtful; see the notes after them.", "structure": {"cell": {"a": 4.632, "c": 11.448}, "sites": [["Ba", "2g", 0, 0.5, 0.2495], ["Mg", "1a", 0, 0, 0], ["Mg", "1b", 0.5, 0.5, 0], ["Mg", "2g", 0, 0.5, 0.6309], ["Ga", "1c", 0.5, 0.5, 0.5], ["Si", "1d", 0, 0, 0.5], ["Si", "2g", 0, 0.5, 0.8669]], "relaxed_in": "r²SCAN", "starting_structure": "a calculated one from the Alexandria database"}, "values": {"sites": {"Ba": {"Vzz_1e21_V_per_m2": 4.24, "asymmetry": 0.43, "isotope": "137Ba", "quadrupole_coupling_size_MHz": 24.2, "highest_NQR_line_MHz": 12.5}, "Mg1": {"Vzz_1e21_V_per_m2": 0.04}, "Mg2": {"Vzz_1e21_V_per_m2": 0.0}, "Mg3": {"Vzz_1e21_V_per_m2": -0.74, "asymmetry": 0.31, "isotope": "25Mg", "quadrupole_coupling_size_MHz": 3.55, "highest_NQR_line_MHz": 1.05}, "Ga": {"Vzz_1e21_V_per_m2": -13.0, "asymmetry": 0.0, "Vzz_axis": "along c", "isotope": "69Ga", "quadrupole_coupling_size_MHz": 53.7, "highest_NQR_line_MHz": 26.9}, "Si1": {"Vzz_1e21_V_per_m2": -4.77, "asymmetry": 0.0}, "Si2": {"Vzz_1e21_V_per_m2": 0.31, "asymmetry": 0.29}}}, "ground_state": {"method": "r²SCAN", "program": "dft", "energy_above_hull_meV_per_atom": 55, "magnetic_order": "none"}, "notes_on_the_results": {"notes": ["By Löwdin's projections, Ga's p orbital along the axis of Vzz holds 1.12 electrons, and the two across it 0.71 each on average. These counts move charge from anions to cations, so they compare only between sites with like neighbours, and to about 0.03 electron. In our tests such counts followed large changes of a gradient, but not always those of about 10%.", "At Mg2, Vzz is under 0.005 in size, and is counted as zero.", "At Ba, Mg1, Mg3, Si1 and Si2, a coarser mesh of k-points may change the gradient by up to a quarter, or by 0.04 × 10²¹ V/m² where it is small.", "At Mg1 the asymmetry comes out as 0.00, and 25Mg's coupling and highest NQR line as 0.176 and 0.053 MHz. Only Vzz is given as a value, and it shows only that the gradient is near zero, since in a metal so small a one may be mostly the k-mesh's noise."]}, "run_times": {"this_property": ["r²SCAN single point with electric field gradients, 2 runs (10 atoms): 13 s (768 k-points) and 20 s (1,620 k-points) on 16 vCPUs (Intel Xeon).", "r²SCAN single point (10 atoms, 384 k-points): 50 s on 4 vCPUs (Intel Xeon).", "Together these used 12 vCPU-minutes."]}}